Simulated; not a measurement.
{"formula": "Ti2Ni21B6", "space_group": "Fm-3m", "property": "relaxed structure and formation energy", "method": {"name": "r²SCAN", "program": "dft", "known_error": "On magnetic metals in our tests, it missed measured formation enthalpies by 0.08 eV per atom and volumes by 2% on average. Its competing phases and elements may have used one too. Put on one zero, their energies agreed within 0.13 meV per atom in nine of ten, but about one magnetic run in fifty ended in another state."}, "notes": ["A learned potential took the relaxation's first steps, and DFT finished it. No distortion of lower symmetry was looked for, except any that an order of spins or orbitals brings, so the crystal may be unstable against one.", "The hull is built from a list of measured and predicted phases of these elements, in the same method. Most of those were relaxed by a learned potential and then loosely by DFT, which in a few left the potential's cell as it was.", "In our tests the cohesive energies of 22 transition metals missed by 0.4 eV per atom on average, and a compound carries its elements' errors in proportion.", "The states at the Fermi level are averaged over about 0.1 eV.", "A label such as Ni1 counts that element's sites, in the structure's order.", "Our list of phases has no other structure of this formula, so none was compared."], "caution": "Some of these results are doubtful; see the notes after them.", "values": {"formation_energy_eV_per_atom": -0.356, "energy_above_hull_meV_per_atom": 0, "cohesive_energy_eV_per_atom": 5.33, "band_gap_eV": 0.0, "states_at_fermi_level_per_eV_per_atom": 0.68, "unenhanced_sommerfeld_coefficient_mJ_per_K2_per_mol_of_atoms": 1.59, "density_g_per_cm3": 8.26, "volume_Å3_per_atom": 9.66, "magnetic_order": "ferromagnetic", "kind_of_order_is_decided_in_this_method": false, "net_moment_μB_per_formula_unit": 0.64, "dimensions_of_bonding": 3, "is_polar": false, "nearest_neighbours_Å": {"Ni–B": 2.05, "Ni–Ni": 2.36, "Ti–Ni": 2.39}, "neighbours": {"Ti": "16 Ni (4 at 2.39 and 12 at 2.85 Å)", "Ni1": "12 Ni at 2.49 Å", "Ni2": "3 B at 2.08 Å, 1 Ti at 2.39 Å and 9 Ni (3 at 2.43 and 6 at 2.58 Å)", "Ni3": "2 B at 2.05 Å (151° apart), 10 Ni (1 at 2.36, 5 at 2.49 and 4 at 2.58 Å) and 2 Ti at 2.85 Å", "B": "8 Ni (4 at 2.05 and 4 at 2.08 Å) [BNi₈ square antiprism]"}, "lowest_mixture_of_other_formulas": [{"formula": "Ti3Ni20B6", "space_group": "Fm-3m", "share_of_atoms": 0.667, "formation_energy_eV_per_atom": -0.427, "structure_is_from": "the Materials Project"}, {"formula": "Ni3B", "space_group": "Pnma", "share_of_atoms": 0.276, "formation_energy_eV_per_atom": -0.241, "structure_is_from": "the Materials Project"}, {"formula": "Ni", "share_of_atoms": 0.058}], "energy_above_that_mixture_meV_per_atom": -4}, "structure": {"cell": {"a": 10.386}, "sites": [["Ti", "8c", 0.25, 0.25, 0.25], ["Ni", "4a", 0, 0, 0], ["Ni", "32f", 0.3829, 0.3829, 0.3829], ["Ni", "48h", 0, 0.1698, 0.1698], ["B", "24e", 0.2696, 0, 0]], "relaxed_in": "r²SCAN", "before_relaxation": {"source": "a calculated one from the Materials Project", "space_group": "Fm-3m", "cell": {"a": 10.385}, "sites": [["Ti", "8c", 0.25, 0.25, 0.25], ["Ni", "4a", 0, 0, 0], ["Ni", "32f", 0.383, 0.383, 0.383], ["Ni", "48h", 0, 0.17, 0.17], ["B", "24e", 0.2693, 0, 0]]}}, "notes_on_the_results": {"notes": ["The formation energy is relative to ω-Ti (lower in r²SCAN than its usual form), ferromagnetic fcc Ni and α-rhombohedral B.", "The relaxed crystal is itself among the listed phases, one from the Materials Project, and the Materials Project or the COD lists a sample in its space group.", "The magnetic order is undecided, since the lowest states are too close to rank with confidence. DFT often gives a metal weak moments that the real one lacks, so this one's may not be real."]}, "run_times": {"relaxation_and_ground_state": ["The learned potential PET-OMat, first guess at the structure, which DFT may not use (29 atoms): 11 s on 4 vCPUs (AMD EPYC).", "r²SCAN single point, 6 runs (29 atoms): from 14 s (5×5×5 k-mesh, light settings) to 43 s (128 k-points, spin-polarised, light settings) on 4 vCPUs (AMD EPYC), summing to 3.0 min.", "r²SCAN single point, 5 runs: from 9 s (29 atoms, 7×7×7 k-mesh) to 71 s (58 atoms, 64 k-points, spin-polarised, light settings) on 16 vCPUs (AMD EPYC), summing to 3.5 min.", "r²SCAN relaxation (29 atoms, 5×5×5 k-mesh, 6 steps): 11 s on 16 vCPUs (AMD EPYC).", "r²SCAN single point with band energies (29 atoms, 7×7×7 k-mesh, bands at 47 k-points, spin-polarised): 44 s on 16 vCPUs (AMD EPYC).", "Together these used 83 vCPU-minutes."]}}